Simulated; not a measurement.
{"formula": "YAm4N5", "space_group": "I4/m", "property": "orbital make-up of the electronic states", "method": {"name": "r²SCAN, with Löwdin's projections of the states", "program": "our DFT code", "known_error": "In our tests on 61 crystals, our DFT code and VASP agreed within 0.05 eV on a centre and 1 point on a share nine times in ten, but another choice of orbitals often changes a share by 10 to 60% of itself, and typically moves a centre by 0.1 eV, or by 0.3 for an early metal's d and 0.7 for a metal's p."}, "notes": ["Our DFT code projects the states on free atoms' orbitals, made orthogonal by Löwdin's method, and our own script averages over energy, so counts and shares are approximate.", "A shell's centre is the mean energy of the middle 80% of its filled states, over all its element's atoms, and its marks are the means around their 10% and 90% points. Its count includes its share of the bonds, so a formally empty shell has one too.", "What a shell has below the lowest energy that is counted, as in the 2s bands of N, O and F, is left out, so its count can be short.", "Energies are from the Fermi level, and states are counted down to −12 eV. A shell may have gaps between its marks, so its centre is a mean and needn't be a level. Weight in a distant band can pull a mark far out, and the centre too.", "In reality the 5f states of Am are much changed by spin–orbit coupling and by correlation, which are left out, so their figures are only a rough guide.", "Densities of states are of both spins, and are converged to about 5%, except beside narrow peaks and in dips. Those at the Fermi level are averaged over about 0.1 eV, so beside a steep edge they take in its tail.", "The rest of the states lies in shells that aren't named, such as most elements' outer s, or in no orbital, as between the atoms. Most metals' empty p shells aren't projected on, so their neighbours' counts and shares take in part of that weight.", "The d shells of Y and Am are wide enough to take in part of the neighbours' states, so their weight in the filled states and at the Fermi level can be too high.", "The remaining notes are on the crystal's structure and ground state.", "Nearly all the compounds of Am from which the hull is built are copies of like elements' compounds, so a missing competing phase is likelier than usual.", "A partly filled 5f shell has several states in r²SCAN, and a calculation can end in one that is up to 0.1 eV per atom above the lowest, with another gap and another ranking of the magnetic orders. In our tests, r²SCAN's volumes for metals with moments on americium ran from 4 to 15% too large. In our tests against measurement, r²SCAN bound trivalent americium too weakly, by about 0.8 eV for each Am atom, and tetravalent by 0.4. So it can make americium divalent where it really isn't.", "The ground state's moments on americium are the spins alone, without the orbital moments that spin–orbit coupling brings. In trivalent americium, the usual kind, the orbital moment cancels the spin, so americium may really have no moment.", "DFT can miss strong correlation in the 5f bands of americium, so the real states at the Fermi level may be quite different.", "r²SCAN can give a metal moments that are too large, or that the real one lacks, and can choose the wrong order."], "caution": "The crystal's structure or ground state is in some doubt; see the notes after the results.", "values": {"filled_shells": {"Y 4d": {"electrons_per_atom": 1.4, "centre_eV": -2.58, "lower_mark_eV": -4.1, "upper_mark_eV": -0.8}, "Am 6d": {"electrons_per_atom": 1.5, "centre_eV": -2.71, "lower_mark_eV": -4.3, "upper_mark_eV": -0.7}, "Am 5f": {"electrons_per_atom": 6.3, "centre_eV": -0.75, "lower_mark_eV": -2.0, "upper_mark_eV": -0.2}, "N 2p": {"electrons_per_atom": 3.9, "centre_eV": -2.74, "lower_mark_eV": -4.0, "upper_mark_eV": -1.7}}, "states_at_the_fermi_level_per_eV_per_atom": 0.81, "mean_states_per_eV_per_atom_in_ranges_from_the_fermi_level": {"−1.5 to 0 eV": 1.63, "−0.3 to 0 eV": 1.34, "0 to 0.3 eV": 0.6, "0 to 1.5 eV": 0.35}, "shares_at_the_fermi_level_percent": {"Am 5f": 78, "N 2p": 10, "Am 6d": 8, "Y 4d": 2, "the rest": 2}, "states_at_the_fermi_level_per_eV_per_atom_of_its_element": {"Y 4d": 0.19, "Am 6d": 0.17, "Am 5f": 1.58, "N 2p": 0.16}}, "structure": {"cell": {"a": 7.871, "c": 4.98}, "sites": [["Y", "2a", 0, 0, 0], ["Am", "8h", 0.2003, 0.4004, 0], ["N", "2b", 0, 0, 0.5], ["N", "8h", 0.1006, 0.7013, 0]], "relaxed_in": "r²SCAN", "starting_structure": "a guess, made by putting other elements into another crystal's structure, with its cell estimated from like compounds, by learned potentials and a fit to DFT's volumes"}, "ground_state": {"method": "r²SCAN", "program": "our DFT code", "energy_above_hull_meV_per_atom": 18, "magnetic_order": "ferromagnetic"}, "notes_on_the_results": {"notes": ["Within 1.5 eV of the Fermi level the density of states, per eV and atom and averaged over about 0.1 eV, is highest (3.20) at −0.95 eV. It stays above half of that from −1.08 to −0.23 eV. Within 1.5 eV of the Fermi level it is lowest (0.15) at −1.35 eV.", "The remaining notes are on the crystal's structure and ground state.", "Spin–orbit coupling takes the ground state's density of states at the Fermi level from 0.81 to 1.12 per eV per atom. So large a change may come from a sharp peak, and is then unreliable."]}, "run_times": {"this_property": ["Our DFT code, r²SCAN single point with density of states (10 atoms, 9×9×9 k-mesh, 16×16×16 k-mesh for the density of states, spin-polarised): 2.3 min on 16 vCPUs (Intel Xeon)."]}}